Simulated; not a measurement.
{"film": "amorphous In–Ga–Zn oxide (In:Ga:Zn = 2:1:2)", "defect": "two H in an oxygen vacancy", "method": "Plane-wave PAW DFT in VASP 6.6.1, with the potentials In_d, Ga_d_GW, Zn, O and H, at 450 eV, in a periodic amorphous cell of about 72 metal atoms, made self-consistent at the one k-point (¼, ¼, ¼). Each run begins with a rough one in PBEsol, which in a charged cell gives a BRMIX warning, as it starts from neutral atoms. Every run is a single point at a structure that r²SCAN relaxed in our DFT code, in a cell that a learned potential had quenched. A defect's structure is a minimum from a search about one site. It needn't be the lowest there, nor its charge the stable one. The cell has one defect for about 100 O, and a uniform background cancels any charge. Its O are matched to the perfect film's by the least movement, which also names any vacant site, and a distance from the defect is from the nearest of that site and its H. r²SCAN and LAK are meta-GGAs, and HSE06 is a screened hybrid. A shift is a core electron's binding energy, as XPS sees it, less its element's mean in the perfect cell. An initial-state shift has no hole, and is that of the depth of r²SCAN's 1s level, for the metals too. A shift with the hole comes from the cost in total energy of taking an electron from one atom's O 1s, In 3d, Ga 2p or Zn 2p shell and out of the cell, while the valence electrons relax, without spin, and the atoms and the other core electrons are held. That cost less the 1s level's depth is set against its mean over eight O, or two atoms of that metal, drawn at random from the perfect cell, and the difference is added to the initial-state shift. A defect's cell is aligned with the perfect one on the levels of the half of the atoms that lie furthest from the defect. The atoms described are any hydroxyl's O, the nearest metal to any H on metal and, where electrons are trapped, the nearby metal or pair of metals whose spheres gain most s electrons in r²SCAN. Beside an H, those must also match the metals that hold the electrons in our DFT code. If that leaves no O or no metal, the most changed one is added, which is that within 4 Å whose 1s level the defect moves most, up or down. In, Ga and Zn count as bonded to O within 2.65, 2.35 and 2.5 Å, and to H within 2.45, 2.2 and 2.25, and H to O within 1.3.", "film's_making": "The film is modelled by 7 cubic, periodic and stoichiometric cells of 161 atoms, with no surface and no hydrogen of their own. A learned potential cooled each from a melt, at 10 K/ps from 1,900 to 700 K, at no pressure. 1 more of this film's cells was dropped for beginning to crystallise. r²SCAN relaxed the cells to zero pressure, though a cube keeps a shear stress of about 1 GPa, and aged them: it put a vacancy (neutral, and +2) or a proton at each O, or a hydride beside each metal atom, relaxed, undid that and relaxed again, and kept any form that was over 0.04 eV lower with no O–O or metal–metal bond. A wider search can still find lower ones. A sputtered or ALD film isn't made so, and its structure may differ.", "known_errors": "An initial-state shift can have the wrong sign beside a defect: in our first 450 or so defects, r²SCAN's hole added 0.4 to 1.0 eV at a hydroxyl, and took 0.3 to 1.0 eV from a metal with trapped electrons, 0.2 ± 0.1 from a hydride's metal and 0.1 ± 0.2 from an O beside a vacancy. Beside a charged defect that was alone, with no free carriers, the shifts would be roughly 0.2 eV higher for each positive charge and lower for each negative one, which can be 100% of them, and that isn't added. The few drawn atoms leave the zero of the shifts with a hole unsure by about 0.04 eV, or 8% of a shift of 0.5 eV. In five defects' cells, a cutoff of 600 eV or four k-points moved r²SCAN's shifts by at most 0.01 eV, or 2% of their mean size. Between gases, such shifts were within about 5% of those of PySCF with all electrons, though each metal had only two or three gases. No larger cell was tried, and no second code has repeated a film.", "lab_check": "Against hydroxyls' measured O 1s shifts in eight crystalline hydroxides and oxyhydroxides, r²SCAN's were 14% (0.16 eV) off on average, mostly too small, which passes our bar of 25%. LAK's and HSE06's were 12% off. In amorphous InGaZnO₄, ZnGa₂O₄ and ZnAl₂O₄, seven separations of O 1s from a metal's line, less the same in that metal's own oxide, were 92% (0.23 eV) off in r²SCAN, which misses that bar, though the sources themselves scatter by 0.1 to 0.3 eV. The shifts of metal–metal bonds in GaSe and InSe had the right sign and were 33% too small, but are too few for a test. No shift at a vacancy or a hydride was checked.", "series": "XPS shifts: pairs of H in oxygen vacancies in amorphous In–Ga–Zn oxide (In:Ga:Zn = 2:1:2)", "cell": {"name": "cell 3, site 116", "atoms_with_no_defect": "In28 Ga14 Zn28 O91", "side_Å": 12.62, "film's_density_g/cm³": 6.03}, "charge": "+2", "hydrogen_is": "one H on metal and a hydroxyl", "metals_about_the_vacant_site_in_the_perfect_film": "In3Ga", "atoms_within_4_Å_of_the_defect_or_described_below,_by_their_numbers_in_this_cell,_xyz_in_Å": "the vacant site: 0.22 0.00 0.15; H 160: 0.00 0.00 0.00; H 161: -3.08 -2.00 0.23; O 144: -3.72 -2.38 -0.41; Ga 41: -0.93 0.23 -1.25; O 73: -2.52 -1.20 1.66; O 120: 1.33 0.69 2.01; Zn 52: -3.93 -2.50 2.30; In 1: -0.67 -0.05 2.28; In 25: 1.75 -1.95 0.42; In 21: 1.38 2.24 0.19; Ga 36: -3.28 0.41 1.08; Zn 62: -5.63 -1.79 -0.03; O 124: 0.25 -2.01 1.89; In 0: -2.86 -3.78 -1.72; Zn 65: -3.60 -0.77 -2.08; Zn 45: -1.07 -3.49 1.39; O 87: -2.72 0.61 -0.81; O 118: -2.78 -4.16 2.06; O 113: 2.41 1.15 -1.33; O 70: -1.24 -1.35 -2.23; O 151: -5.06 0.06 0.78; O 101: -0.46 2.83 -0.51; O 84: 1.64 -1.95 -1.57; O 111: -0.92 -3.94 -0.54; O 107: -0.28 1.25 -2.72; O 105: -2.00 1.55 1.72; O 153: -5.87 -2.12 2.07; O 121: -5.56 -0.46 -1.63; O 104: -3.79 -2.43 -3.16; O 82: 3.58 -1.04 0.88; Zn 46: 1.58 1.17 -3.15; Zn 69: 3.83 -0.15 -0.79; O 149: -3.01 -5.62 -0.81; Zn 57: 3.11 -0.15 2.60; In 20: 0.10 -3.11 -2.37; Zn 59: 1.38 2.44 3.08", "atoms": [{"line": "O 1s of atom 144", "is": "a hydroxyl's O", "neighbours_(and_how_many_O_each_metal_has)": "Zn at 2.03 Å (5 O), In at 2.10 Å (5 O), Zn at 2.32 Å (6 O); H at 0.990 Å", "from_the_defect_Å": 0.99, "in_the_perfect_film": "Zn at 1.94 Å (5 O), In at 2.04 Å (5 O), Zn at 2.20 Å (5 O), Zn at 2.32 Å (6 O)", "moved_from_there_Å": 0.18, "initial-state_shift_in_r²SCAN_eV": 0.88, "of_which_the_change_from_the_perfect_film_eV": 1.38, "shift_with_the_hole_eV": {"r²SCAN": 1.43, "LAK": 1.56, "HSE06": 1.46}}, {"line": "Ga 2p of atom 41", "is": "the nearest metal to an H on metal", "neighbours": "O at 1.89, 1.89 and 1.90 Å; H at 1.57 Å; nearest metal Zn at 2.97 Å", "from_the_defect_Å": 1.57, "in_the_perfect_film": "O at 1.82, 1.86, 1.87 and 1.90 Å; nearest metal In at 2.96 Å", "moved_from_there_Å": 0.07, "initial-state_shift_in_r²SCAN_eV": 0.54, "of_which_the_change_from_the_perfect_film_eV": 0.28, "shift_with_the_hole_eV": {"r²SCAN": 0.33, "LAK": 0.37, "HSE06": 0.33}}], "other_atoms_within_4_Å": {"columns": "the atom (and its neighbours), its distance from the defect in Å, its initial-state shift in r²SCAN, and the change in that from the perfect film, in eV", "rows": ["O 73 (InGaZn) 1.73 0.07 0.59", "O 120 (In2Zn2) 2.27 0.35 0.55", "Zn 52 (4 O, was 5 O) 2.30 0.39 0.43", "In 1 (5 O and 1 H, was 6 O) 2.30 0.12 0.51", "In 25 (4 O, was 5 O) 2.49 0.46 0.38", "In 21 (5 O) 2.52 0.31 0.04", "Ga 36 (4 O) 2.56 0.19 0.33", "Zn 62 (5 O) 2.58 0.17 0.32", "O 124 (In3Zn) 2.65 0.99 0.49", "In 0 (5 O) 2.65 0.55 0.27", "Zn 65 (6 O) 2.67 -0.31 -0.06", "Zn 45 (4 O) 2.76 0.47 0.14", "O 87 (Ga2Zn2) 2.83 0.42 -0.02", "O 118 (In2Zn2) 2.85 0.45 0.17", "O 113 (In2Zn2) 2.88 0.22 0.07", "O 70 (In2GaZn) 2.89 -0.10 -0.05", "O 151 (Ga2Zn2) 2.91 0.05 0.25", "O 101 (In3) 2.91 0.10 0.25", "O 84 (In3) 2.96 -0.15 0.32", "O 111 (In2GaZn) 3.00 0.47 0.09", "O 107 (In2GaZn) 3.01 0.50 0.09", "O 105 (In2Ga) 3.06 -0.21 0.30", "O 153 (InZn3) 3.35 0.04 0.27", "O 121 (GaZn3) 3.46 -0.14 0.01", "O 104 (In2GaZn) 3.49 0.24 0.11", "O 82 (In2Zn2) 3.59 0.32 0.18", "Zn 46 (4 O) 3.71 0.31 -0.03", "Zn 69 (4 O) 3.73 -0.06 -0.02", "O 149 (In3Ga) 3.77 0.09 0.10", "Zn 57 (4 O) 3.79 0.61 0.36", "In 20 (6 O) 3.91 -0.48 0.07", "Zn 59 (4 O) 3.98 0.24 0.14"]}, "initial-state_shifts_in_r²SCAN_of_the_cell's_89_O_other_than_a_hydroxyl's": {"mean_change_from_the_perfect_film_of_the_18_within_4_Å_eV": 0.21, "greatest_eV": {"here": 0.99, "at_the_same_sites_in_the_perfect_film": 0.59}, "number_over_+0.8_eV": {"here": 1, "at_the_same_sites_in_the_perfect_film": 0}}, "rough_addition_to_the_shifts_beside_the_defect_if_it_were_alone,_with_no_background_or_free_carriers,_as_a_point_charge_in_the_film's_calculated_static_permittivity_eV": 0.41, "mean_seconds_for_one_hole_on_16_vCPUs,_with_the_last_two_starting_from_r²SCAN's_orbitals": {"the start in PBEsol": 177, "r²SCAN": 284, "LAK": 372, "HSE06": 2172}, "run_times": ["r²SCAN ground state, with core levels and field gradients, in VASP, 2 runs (161 to 162 atoms): 545 to 564 s each on 16 vCPUs (AMD EPYC, Intel Xeon).", "single points with a core hole in r²SCAN, then LAK, then HSE06, in VASP, 2 runs (162 atoms): 2,556 to 3,457 s each on 16 vCPUs (AMD EPYC, Intel Xeon).", "LAK ground state, with core levels and field gradients, in VASP (162 atoms): 818 s on 16 vCPUs (AMD EPYC).", "HSE06 ground state, with core levels and field gradients, in VASP (162 atoms): 2,995 s on 16 vCPUs (AMD EPYC)."]}